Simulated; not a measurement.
{"formula": "In2Sn2O7", "space_group": "Fd-3m", "property": "electronic permittivity and Born charges", "method": {"name": "HSE06 perturbation theory, with the ions held, on the structure from r²SCAN", "program": "dft", "known_error": "In our tests of HSE06 on 19 crystals without moments, the electronic permittivity was typically 2% from the measured one, and at worst 35% too low."}, "notes": ["The indices and the reflectance, at normal incidence, hold well below the gap and above the vibrations, and the polarisability is by Clausius and Mossotti's relation.", "Tensors have x along a and y in the plane of a and b, and a Born tensor is that of the atom at its site's listed position, with a row for each direction of the field. An element's sites are numbered in the structure's order.", "The structure's stability wasn't tested in HSE06.", "The values leave out spin–orbit coupling.", "The remaining notes are on the crystal's structure and ground state.", "The gap of an oxide of Zn, Cd, In or tetravalent Sn in r²SCAN is often half the real one."], "caution": "Some of these results are doubtful; see the notes after them.", "structure": {"origin_choice": 2, "cell": {"a": 10.235}, "sites": [["In", "16c", 0, 0, 0], ["Sn", "16d", 0.5, 0.5, 0.5], ["O", "8a", 0.125, 0.125, 0.125], ["O", "48f", 0.4087, 0.125, 0.125]], "relaxed_in": "r²SCAN", "starting_structure": "a calculated one from the Alexandria database"}, "values": {"electronic_permittivity": 4.26, "refractive_index": 2.06, "principal_refractive_indices": [2.063, 2.063, 2.063], "birefringence": 0.0, "reflectance_below_the_gap": 0.12, "electronic_polarisability_Å3_per_formula_unit": 16.6, "electronic_permittivity_tensor": [[4.26, 0, 0], [0, 4.26, 0], [0, 0, 4.26]], "born_charges_e": [{"site": "In", "mean": 3.72, "tensor": [[3.72, -0.1, -0.1], [-0.1, 3.72, -0.1], [-0.1, -0.1, 3.72]]}, {"site": "Sn", "mean": 4.08, "tensor": [[4.08, -0.28, -0.28], [-0.28, 4.08, -0.28], [-0.28, -0.28, 4.08]]}, {"site": "O1", "mean": -2.2}, {"site": "O2", "mean": -2.23, "tensor": [[-2.16, 0, 0], [0, -2.27, -0.36], [0, -0.36, -2.27]]}]}, "ground_state": {"method": "r²SCAN", "program": "dft", "energy_above_hull_meV_per_atom": 100, "magnetic_order": "none"}, "notes_on_the_results": {"notes": ["Where the gap without exact exchange is narrow or closed, as it is here, HSE06's electronic permittivity can be far off."]}, "run_times": {"this_property": ["HSE06 single point (22 atoms, 3×3×3 k-mesh): 21 s on 16 vCPUs (AMD EPYC).", "HSE06 DFPT permittivity and Born charges with their ground state (22 atoms, 3×3×3 k-mesh, 6×6×6 k-mesh for the field's response in a reduced basis, 2×2×2 k-mesh for the exact exchange in that response): 10 min on 16 vCPUs (AMD EPYC).", "Together these used 2.8 vCPU-hours."]}}